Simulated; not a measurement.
{"formula": "Rh3AuAl4", "space_group": "P4/mmm", "property": "plasma frequency and Fermi velocity", "method": {"name": "r²SCAN", "program": "The DFT code and BoltzTraP2 26.3.1", "known_error": "In our tests on 28 metals, its plasma frequencies missed the measured ones by 13% in the median and were mostly too high, most of all in the magnets Fe and FeSn, at 1.7 and 2.6 times the measured."}, "notes": ["BoltzTraP2 interpolated the bands from 1156 irreducible k-points. The sums over the Fermi surface are at 300 K, without spin–orbit coupling. The plasma frequency is Drude's, unscreened. All electrons are taken to have one mean free path λ, which isn't calculated. Correlations that make electrons heavier are left out."], "values": {"plasma_frequency_eV": 5.04, "rms_fermi_velocity_1e5_m_per_s": 7.54, "resistivity_times_mean_free_path_1e-16_ohm_m2": 15.9, "lowest_plasma_frequency_eV": 4.91, "highest_plasma_frequency_eV": 5.29, "resistivity_times_mean_free_path_along_best_axis_1e-16_ohm_m2": 14.6, "resistivity_times_mean_free_path_along_worst_axis_1e-16_ohm_m2": 16.6}, "structure": {"cell": {"a": 2.974, "c": 12.595}, "sites": [["Rh", "1a", 0, 0, 0], ["Rh", "2g", 0, 0, 0.24], ["Au", "1b", 0, 0, 0.5], ["Al", "2h", 0.5, 0.5, 0.1195], ["Al", "2h", 0.5, 0.5, 0.3573]], "relaxed_in": "r²SCAN", "starting_structure": "a calculated one from the Alexandria database"}, "ground_state": {"method": "r²SCAN", "program": "dft", "energy_above_hull_meV_per_atom": 42, "magnetic_order": "none"}, "notes_on_the_results": {"notes": ["The plasma frequency is 4.91 eV in the ab plane and 5.29 along c, with a root mean square of 5.04. On their own k-mesh, these sums have 0.24 states per eV and atom at the Fermi level.", "The resistivity times λ is 16.6 × 10⁻¹⁶ Ω m² in the ab plane and 14.6 along c, with a harmonic mean of 15.9."]}, "run_times": {"this_property": ["r²SCAN single point with band energies, 2 runs (8 atoms, 392 k-points): 11 s (bands at 84 k-points) and 17 s (bands at 198 k-points) on 4 vCPUs (AMD EPYC).", "r²SCAN single point with band energies, 5 runs (8 atoms, 392 k-points): from 8 s (bands at 320 k-points) to 14 s (bands at 1,156 k-points) on 16 vCPUs (AMD EPYC), summing to 50 s.", "BoltzTraP2, band interpolation and Boltzmann transport, 4 runs (8 atoms): from 14 s (7 bands, 84 irreducible k-points) to 23 s (9 bands, 1,156 irreducible k-points) on 4 vCPUs (Intel Xeon), summing to 68 s.", "Together these used 20 vCPU-minutes."]}}